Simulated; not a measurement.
{"formula": "FeCoRh4Ga2", "space_group": "P4/mmm", "property": "relaxed structure and formation energy", "method": {"name": "r²SCAN", "program": "dft", "known_error": "On magnetic metals in our tests, it missed measured formation enthalpies by 0.08 eV per atom and volumes by 2% on average. Its competing phases and elements may have used any of our builds. Put on one zero, their energies agreed within 0.13 meV per atom in nine of ten, but about one magnetic run in fifty ended in another state."}, "notes": ["A learned potential took the relaxation's first steps, and DFT finished it. No distortion of lower symmetry was looked for, except any that an order of spins or orbitals brings, so the crystal may be unstable against one.", "The hull is built from a list of measured and predicted phases of these elements, in the same method. Most of those were relaxed by a learned potential and then loosely by DFT, which in a few left the potential's cell as it was.", "In our tests the cohesive energies of 22 transition metals missed by 0.4 eV per atom on average, and a compound carries its elements' errors in proportion.", "The states at the Fermi level are averaged over about 0.1 eV.", "A label such as Ga1 counts that element's sites, in the structure's order.", "Our list of phases has no other structure of this formula, so none was compared.", "r²SCAN puts the magnetic metals Cr, Fe and Co too low in energy beside many of their compounds, so one that has been made can seem unstable, most of all where that element is among its competing phases. In our tests, the formation energies of CoSb, Co₂P, Zr₂Co, HfCo₂, FeGe, FeSi and Cr₃Si lay about 0.1 to 0.2 eV per atom above measured ones, but those of Pt's alloys with Cr or Fe (CrPt₃, FePt, FePt₃ and Fe₃Pt) lay about as far below.", "r²SCAN can give a metal moments that are too large, or that the real one lacks, and can choose the wrong order."], "values": {"formation_energy_eV_per_atom": -0.494, "energy_above_hull_meV_per_atom": 0, "cohesive_energy_eV_per_atom": 5.1, "band_gap_eV": 0.0, "states_at_fermi_level_per_eV_per_atom": 0.18, "unenhanced_sommerfeld_coefficient_mJ_per_K2_per_mol_of_atoms": 0.41, "density_g_per_cm3": 10.44, "volume_Å3_per_atom": 13.24, "magnetic_order": "ferromagnetic", "kind_of_order_is_decided_in_this_method": true, "net_moment_μB_per_formula_unit": 7.08, "dimensions_of_bonding": 3, "is_polar": false, "nearest_neighbours_Å": {"Fe–Rh": 2.58, "Rh–Ga": 2.58, "Co–Rh": 2.59}, "neighbours": {"Fe": "8 Rh at 2.58 Å and 6 Ga at 2.98 Å", "Co": "8 Rh at 2.59 Å and 6 Ga at 2.98 Å", "Rh": "2 Fe at 2.58 Å, 4 Ga (2 at 2.58 and 2 at 2.59 Å), 2 Co at 2.59 Å and 6 Rh (1 at 2.96, 4 at 2.98 and 1 at 3.00 Å)", "Ga1": "8 Rh at 2.59 Å, 2 Fe at 2.98 Å and 4 Co at 2.98 Å", "Ga2": "8 Rh at 2.58 Å, 2 Co at 2.98 Å and 4 Fe at 2.98 Å"}, "lowest_mixture_of_other_formulas": [{"formula": "Rh2FeGa", "space_group": "Fm-3m", "share_of_atoms": 0.5, "formation_energy_eV_per_atom": -0.548, "structure_is_from": "the Materials Project"}, {"formula": "CoRh6Ga5", "space_group": "Immm", "share_of_atoms": 0.3, "formation_energy_eV_per_atom": -0.639, "structure_is_from": "Alexandria"}, {"formula": "Co7Rh6", "space_group": "R-3m", "share_of_atoms": 0.186, "formation_energy_eV_per_atom": -0.029, "structure_is_from": "our own calculations"}, {"formula": "Rh", "share_of_atoms": 0.014}], "energy_above_that_mixture_meV_per_atom": -23}, "structure": {"cell": {"a": 4.216, "c": 5.958}, "sites": [["Fe", "1a", 0, 0, 0], ["Co", "1d", 0.5, 0.5, 0.5], ["Rh", "4i", 0, 0.5, 0.2486], ["Ga", "1b", 0, 0, 0.5], ["Ga", "1c", 0.5, 0.5, 0]], "relaxed_in": "r²SCAN", "before_relaxation": {"source": "a calculated one from the Open Quantum Materials Database", "space_group": "P4/mmm", "cell": {"a": 4.253, "c": 6.012}, "sites": [["Fe", "1a", 0, 0, 0], ["Co", "1d", 0.5, 0.5, 0.5], ["Rh", "4i", 0, 0.5, 0.2499], ["Ga", "1b", 0, 0, 0.5], ["Ga", "1c", 0.5, 0.5, 0]]}}, "notes_on_the_results": {"notes": ["The formation energy is relative to ferromagnetic bcc Fe, ferromagnetic fcc Co (lower in r²SCAN than its usual form), fcc Rh and α-Ga.", "Its electrons could fill whole bands, but these overlap the next by at least 1.81 eV."]}, "run_times": {"relaxation_and_ground_state": ["The learned potential PET-OMat, first guess at the structure, which DFT may not use (8 atoms): 7 s on 4 vCPUs (AMD EPYC).", "r²SCAN single point, 11 runs: from 10 s (8 atoms, 96 k-points, spin-polarised) to 52 s (16 atoms, 200 k-points, spin-polarised, light settings) on 4 vCPUs (AMD EPYC), summing to 4.2 min.", "r²SCAN single point, 6 runs (spin-polarised): from 15 s (16 atoms, 200 k-points, light settings) to 55 s (32 atoms, 216 k-points, light settings) on 16 vCPUs (AMD EPYC), summing to 2.5 min.", "r²SCAN relaxation, 2 runs (spin-polarised): 14 s (8 atoms, 392 k-points, 6 steps) and 20 s (16 atoms, 196 k-points, 5 steps) on 16 vCPUs (AMD EPYC).", "r²SCAN single point with band energies (8 atoms, 810 k-points, bands at 207 k-points, spin-polarised): 15 s on 16 vCPUs (AMD EPYC).", "r²SCAN single point with band energies, 2 runs (8 atoms, 810 k-points, spin-polarised): 25 s (bands at 3 k-points) and 28 s (bands at 13 k-points) on 4 vCPUs (AMD EPYC).", "Together these used 73 vCPU-minutes."]}}